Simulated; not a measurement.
{"formula": "Ti4Ni3Cu", "space_group": "P2", "property": "electric field gradients and quadrupole couplings", "method": {"name": "r²SCAN", "program": "our DFT code", "known_error": "In our tests on 74 crystals, none a known magnet or with a U, 83 quadrupole couplings lay typically 10% from the measured ones, but small ones can be far off, and in four salts with nearly degenerate d orbitals Fe's Mössbauer splittings were mostly 1.6 to 3 times too large."}, "notes": ["The gradients are for atoms at rest. Vzz is the tensor's principal value of largest size. A coupling is the size of eQVzz/h, for the isotope's tabulated quadrupole moment Q (Stone, IAEA, INDC(NDS)-0833, 2021). A site's number counts its element's sites in the structure's order.", "The gradient at Ni1, Ni2, Ni3 and Ni4 is less sure than the known error says. In our repeats of gradients over 0.3 × 10²¹ V/m² that passed our other checks, our DFT code's and VASP's sizes differed by over a quarter at 17 of 48 sites of Ni and 12 of 44 of Ir, against 4% of all others.", "The gradients are those of the magnetic state, whose order, uneven filling of the orbitals or slight distortion can give a site a gradient or an asymmetry that the structure's symmetry forbids. Where it makes a site's atoms differ, the largest is given. An NQR line leaves out the hyperfine field of that order, which would split it.", "The remaining notes are on the crystal's structure and ground state.", "r²SCAN can give a metal moments that are too large, or that the real one lacks, and can choose the wrong order."], "caution": "Some of these results are doubtful; see the notes after them.", "structure": {"cell": {"a": 4.251, "b": 6.262, "c": 8.188, "beta": 91.03}, "sites": [["Ti", "1a", 0, 0, 0], ["Ti", "1a", 0, 0.4942, 0], ["Ti", "1b", 0, 0.0072, 0.5], ["Ti", "1b", 0, 0.5007, 0.5], ["Ti", "2e", 0.4664, 0.4951, 0.7309], ["Ti", "2e", 0.4802, 0.0043, 0.7701], ["Ni", "1c", 0.5, 0.2938, 0], ["Ni", "1d", 0.5, 0.2095, 0.5], ["Ni", "2e", 0.0556, 0.7334, 0.2495], ["Ni", "2e", 0.0574, 0.2648, 0.2497], ["Cu", "1c", 0.5, 0.7156, 0], ["Cu", "1d", 0.5, 0.7848, 0.5]], "relaxed_in": "r²SCAN", "starting_structure": "a calculated one from the Alexandria database"}, "values": {"sites": {"Ti1": {"Vzz_1e21_V_per_m2": 0.59, "asymmetry": 0.48, "isotope": "49Ti", "quadrupole_coupling_size_MHz": 3.54, "highest_NQR_line_MHz": 0.742}, "Ti2": {"Vzz_1e21_V_per_m2": -1.51, "asymmetry": 0.04, "isotope": "49Ti", "quadrupole_coupling_size_MHz": 9.01, "highest_NQR_line_MHz": 1.93}, "Ti3": {"Vzz_1e21_V_per_m2": -2.59, "asymmetry": 0.57, "isotope": "49Ti", "quadrupole_coupling_size_MHz": 15.5, "highest_NQR_line_MHz": 3.2}, "Ti4": {"Vzz_1e21_V_per_m2": 2.02, "asymmetry": 0.85, "isotope": "49Ti", "quadrupole_coupling_size_MHz": 12.1, "highest_NQR_line_MHz": 2.39}, "Ti5": {"Vzz_1e21_V_per_m2": -0.66, "asymmetry": 0.67, "isotope": "49Ti", "quadrupole_coupling_size_MHz": 3.93, "highest_NQR_line_MHz": 0.801}, "Ti6": {"Vzz_1e21_V_per_m2": -0.94, "asymmetry": 0.94, "isotope": "49Ti", "quadrupole_coupling_size_MHz": 5.6, "highest_NQR_line_MHz": 1.08}, "Ni1": {"Vzz_1e21_V_per_m2": -3.54, "asymmetry": 0.58, "isotope": "61Ni", "quadrupole_coupling_size_MHz": 13.9, "highest_NQR_line_MHz": 7.31}, "Ni2": {"Vzz_1e21_V_per_m2": -2.91, "asymmetry": 0.99, "isotope": "61Ni", "quadrupole_coupling_size_MHz": 11.4, "highest_NQR_line_MHz": 6.58}, "Ni3": {"Vzz_1e21_V_per_m2": 0.87, "asymmetry": 0.84, "isotope": "61Ni", "quadrupole_coupling_size_MHz": 3.42, "highest_NQR_line_MHz": 1.9}, "Ni4": {"Vzz_1e21_V_per_m2": 1.27, "asymmetry": 0.6, "isotope": "61Ni", "quadrupole_coupling_size_MHz": 4.98, "highest_NQR_line_MHz": 2.63}, "Cu1": {"Vzz_1e21_V_per_m2": 2.75, "asymmetry": 0.65, "Vzz_axis": "at 58° to its shortest bond (to Ti)", "isotope": "63Cu", "quadrupole_coupling_size_MHz": 14.7, "highest_NQR_line_MHz": 7.82}, "Cu2": {"Vzz_1e21_V_per_m2": 2.85, "asymmetry": 0.26, "Vzz_axis": "at 54° to its shortest bond (to Ti)", "isotope": "63Cu", "quadrupole_coupling_size_MHz": 15.1, "highest_NQR_line_MHz": 7.65}}}, "ground_state": {"method": "r²SCAN", "program": "our DFT code", "energy_above_hull_meV_per_atom": 64, "magnetic_order": "ferrimagnetic"}, "notes_on_the_results": {"notes": ["By Löwdin's projections, Cu1's d orbitals hold 9.63 electrons, and dxy + dx²−y² − (dxz + dyz)/2 − dz² is −0.01, with z along the axis of Vzz; Cu2's d orbitals hold 9.63 electrons, and dxy + dx²−y² − (dxz + dyz)/2 − dz² is −0.01, with z along the axis of Vzz. These counts move charge from anions to cations, so they compare only between sites with like neighbours, and to about 0.03 electron. A positive imbalance makes Vzz more positive, but uneven p orbitals, which aren't counted, often outweigh it.", "At Ti1, Ti2, Ti3, Ti4, Ti5, Ti6, Ni1, Ni2, Ni3 and Ni4, a coarser mesh of k-points may change the gradient by up to a quarter, or by 0.04 × 10²¹ V/m² where it is small.", "Where the asymmetry is near 1, Vzz's sign and axis say little.", "The remaining notes are on the crystal's structure and ground state.", "The crystal's relaxation began in space group Pmma with 16 atoms in the primitive cell, and didn't keep that symmetry."]}, "run_times": {"this_property": ["Our DFT code, r²SCAN single point with electric field gradients, 2 runs (16 atoms, spin-polarised): 4.9 min (420 k-points) and 10 min (864 k-points) on 16 vCPUs (Intel Xeon).", "Our DFT code, r²SCAN single point (16 atoms, 384 k-points, spin-polarised): 5.2 min on 16 vCPUs (Intel Xeon).", "Together these used 5.4 vCPU-hours."]}}